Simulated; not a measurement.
{"material": "amorphous BaO on InAs", "family": "amorphous insulators on silicon, germanium and other cubic channels", "design": {"channel": "InAs", "host": "Ba", "guest": null, "share": 0.2, "nitrogen": 0}, "what": "one periodic stack of amorphous BaO and InAs(001), with two interfaces", "formula": "Ba66In48As40O78", "method": "A stack is periodic, with two abrupt interfaces on InAs(001), and has no native oxide, interlayer, hydrogen or fixed charge. Both of the channel's faces end in In. The insulator has just enough extra anions to take the electrons of the faces' cut bonds. The insulator was melted and quenched between the faces by the learned potential PET-MAD, with every mass set to 25 u, under restraints that keep the channel whole, its back bonds free of anions, the anions apart and the film unpolarised. Then r²SCAN relaxed it for up to about eight steps at one k-point, with the channel's inner planes held, and lined up the two sides by the potentials at their atoms. The insulator's edges are medians over 6 cells of the glass alone, which PET-MAD quenched and r²SCAN relaxed. They are from PBE0 with 1/ε∞ of exact exchange, in one snapshot of PET-MAD's zero-point and 300 K vibrations. The channel's edges are HSE06's at r²SCAN's lattice, with the valence edge raised as spin–orbit coupling raises r²SCAN's. The code is our DFT code, but for the channel's lattice and spin–orbit shift and the glass's ε∞, which are VASP's.", "check_against_measurements": {"summary": "This method failed its check, against internal photoemission from one group on 12 channels and photoemission from seven groups on silicon. Between channels, a change in the insulator's conduction edge over the channel's valence edge was 0.68 eV off (root mean square), where 0.5 was allowed and predicting no change gives 0.70. A change of insulator was 0.69 eV off for electrons, against 0.64, and 0.87 for holes, against 0.92. Without silica, both were about twice as far off as predicting no change. Against internal photoemission, the conduction edges of insulators other than silica lay 0.5 eV too low on silicon, on average, and 0.5 eV too high on germanium. Barriers for holes were 0.7 eV too high on average, and Al₂O₃'s and HfO₂'s on silicon 0.9 to 2.3 eV too high. Nine of the alloy channels weren't compared, SiGe among them. The channel's gap, which the barrier for electrons subtracts, is unchecked, as are the density, the permittivity and the bonds.", "properties": {}}, "caveats": ["The potential feels no long-range field, and it sets where the ions near the interface end up, and so the interface's dipole. Melting eight pairs again in r²SCAN moved their mean barriers by up to 0.7 eV, and the standard errors leave that out.", "A stack has a gap if r²SCAN gives it over 0.3 eV at its one k-point. The others are averaged in, and the mean is unsound if they are the majority.", "By our own rule, a cell is partly crystallised if its cations' strongest Bragg peak is over half a perfect crystal's. Glassy ones have 0.15 to 0.4 of it, and some lie between.", "The hybrid's gaps of these glasses can miss those of real films by about 2 eV either way. Silica's is 9.9 eV against a measured 8.9 (Afanas'ev and Stesmans, 2000)."], "this_stack": {"electron_barrier_ev": 2.316, "hole_barrier_ev": 1.144, "r2scan_gap_at_one_k_point_ev": 1.162}, "mean_of_all_stacks": {"electron_barrier_ev": 2.493, "hole_barrier_ev": 0.967, "percent_with_a_gap": 100.0}, "partly_crystallised": false, "strongest_bragg_peak_of_the_cations": 0.183, "mean_atom_of_the_channel_faces": {"bonds_to_insulator_anions": 2.0, "bonds_to_insulator_cations": 0.0, "bonds_along_the_face": 0.0, "share_with_under_four_bonds": 0.0}, "largest_force_left_ev_angstrom": 0.248, "quench_ps": 13.8, "structure_from_learned_potential": {"lattice_angstrom": [[12.219, 0.0, 0.0], [0.0, 12.219, 0.0], [0.0, 0.0, 42.143]], "sites_fractional": [["In", 0.9816, 0.966, 0.3665], ["In", 0.2697, 0.2626, 0.3615], ["In", 0.028, 0.5112, 0.3594], ["In", 0.2351, 0.7321, 0.3624], ["In", 0.5214, 0.0144, 0.3654], ["In", 0.7312, 0.2302, 0.3664], ["In", 0.4868, 0.4818, 0.3652], ["In", 0.7696, 0.7745, 0.3548], ["As", 0.1323, 0.3701, 0.3245], ["As", 0.3782, 0.1193, 0.3281], ["As", 0.1259, 0.8743, 0.3274], ["As", 0.3831, 0.6263, 0.3285], ["As", 0.6272, 0.3734, 0.3283], ["As", 0.8781, 0.1217, 0.3314], ["As", 0.6248, 0.8874, 0.3244], ["As", 0.8815, 0.6202, 0.325], ["In", 0.9982, 0.2473, 0.2904], ["In", 0.2503, 0.0004, 0.2903], ["In", 0.0034, 0.7521, 0.2892], ["In", 0.2545, 0.5032, 0.2897], ["In", 0.4999, 0.2496, 0.2906], ["In", 0.7554, 0.0078, 0.2894], ["In", 0.5022, 0.7524, 0.2899], ["In", 0.7486, 0.4976, 0.2898], ["As", 0.125, 0.125, 0.2537], ["As", 0.375, 0.375, 0.2537], ["As", 0.125, 0.625, 0.2537], ["As", 0.375, 0.875, 0.2537], ["As", 0.625, 0.125, 0.2537], ["As", 0.875, 0.375, 0.2537], ["As", 0.625, 0.625, 0.2537], ["As", 0.875, 0.875, 0.2537], ["In", 0.0, 0.0, 0.2175], ["In", 0.25, 0.25, 0.2175], ["In", 0.0, 0.5, 0.2175], ["In", 0.25, 0.75, 0.2175], ["In", 0.5, 0.0, 0.2175], ["In", 0.75, 0.25, 0.2175], ["In", 0.5, 0.5, 0.2175], ["In", 0.75, 0.75, 0.2175], ["As", 0.125, 0.375, 0.1812], ["As", 0.375, 0.125, 0.1812], ["As", 0.125, 0.875, 0.1812], ["As", 0.375, 0.625, 0.1812], ["As", 0.625, 0.375, 0.1812], ["As", 0.875, 0.125, 0.1812], ["As", 0.625, 0.875, 0.1812], ["As", 0.875, 0.625, 0.1812], ["In", 0.0, 0.25, 0.145], ["In", 0.25, 0.0, 0.145], ["In", 0.0, 0.75, 0.145], ["In", 0.25, 0.5, 0.145], ["In", 0.5, 0.25, 0.145], ["In", 0.75, 0.0, 0.145], ["In", 0.5, 0.75, 0.145], ["In", 0.75, 0.5, 0.145], ["As", 0.125, 0.125, 0.1087], ["As", 0.375, 0.375, 0.1087], ["As", 0.125, 0.625, 0.1087], ["As", 0.375, 0.875, 0.1087], ["As", 0.625, 0.125, 0.1087], ["As", 0.875, 0.375, 0.1087], ["As", 0.625, 0.625, 0.1087], ["As", 0.875, 0.875, 0.1087], ["In", 0.9946, 0.0063, 0.0728], ["In", 0.2482, 0.2519, 0.0724], ["In", 0.0015, 0.4985, 0.0724], ["In", 0.2463, 0.7545, 0.0731], ["In", 0.4985, 0.002, 0.0716], ["In", 0.7492, 0.2508, 0.0714], ["In", 0.5023, 0.4969, 0.0735], ["In", 0.7467, 0.7541, 0.0721], ["As", 0.1303, 0.3811, 0.0347], ["As", 0.3682, 0.1247, 0.0343], ["As", 0.1229, 0.8837, 0.0367], ["As", 0.3764, 0.6282, 0.039], ["As", 0.6194, 0.373, 0.0344], ["As", 0.8751, 0.128, 0.0323], ["As", 0.6201, 0.8764, 0.0339], ["As", 0.878, 0.6285, 0.0361], ["In", 0.0243, 0.2388, 0.9981], ["In", 0.2214, 0.0206, 0.9981], ["In", 0.9841, 0.7796, 0.0015], ["In", 0.2753, 0.5009, 0.0002], ["In", 0.4641, 0.2736, 0.9986], ["In", 0.7654, 0.9789, 0.9976], ["In", 0.5088, 0.7254, 0.0003], ["In", 0.728, 0.5255, 0.0025], ["Ba", 0.6473, 0.7801, 0.9274], ["Ba", 0.3435, 0.3601, 0.5704], ["O", 0.5514, 0.5055, 0.4109], ["Ba", 0.4925, 0.2, 0.7025], ["O", 0.5603, 0.7642, 0.4626], ["O", 0.6396, 0.112, 0.8382], ["Ba", 0.8903, 0.694, 0.697], ["Ba", 0.7835, 0.817, 0.4389], ["Ba", 0.7574, 0.3877, 0.5577], ["Ba", 0.7273, 0.1199, 0.7816], ["O", 0.3456, 0.773, 0.7012], ["Ba", 0.2443, 0.3226, 0.8436], ["O", 0.1677, 0.3332, 0.6025], ["Ba", 0.6888, 0.3417, 0.8397], ["O", 0.2837, 0.7666, 0.5414], ["O", 0.8526, 0.9103, 0.6321], ["O", 0.1684, 0.861, 0.7899], ["Ba", 0.519, 0.4333, 0.7646], ["Ba", 0.4528, 0.6199, 0.6784], ["Ba", 0.1949, 0.3851, 0.7587], ["Ba", 0.0355, 0.4878, 0.6093], ["O", 0.2965, 0.2063, 0.892], ["O", 0.6194, 0.623, 0.8944], ["O", 0.6119, 0.0015, 0.5882], ["Ba", 0.7315, 0.2435, 0.9629], ["Ba", 0.9876, 0.2301, 0.4083], ["O", 0.107, 0.4001, 0.8865], ["O", 0.2349, 0.3483, 0.5219], ["O", 0.4676, 0.9539, 0.4075], ["Ba", 0.2003, 0.1236, 0.6017], ["O", 0.0383, 0.0164, 0.4095], ["Ba", 0.0956, 0.8767, 0.5346], ["Ba", 0.2092, 0.4475, 0.4218], ["Ba", 0.0781, 0.993, 0.7548], ["Ba", 0.9883, 0.1898, 0.8264], ["Ba", 0.3977, 0.1432, 0.7854], ["O", 0.3803, 0.3964, 0.9767], ["O", 0.4488, 0.9828, 0.5131], ["O", 0.5298, 0.9753, 0.8998], ["Ba", 0.7647, 0.5196, 0.3951], ["O", 0.2699, 0.9577, 0.9557], ["O", 0.6058, 0.1407, 0.3853], ["O", 0.5432, 0.0387, 0.6704], ["Ba", 0.738, 0.6348, 0.8456], ["Ba", 0.8986, 0.6757, 0.5193], ["O", 0.9015, 0.8295, 0.5581], ["Ba", 0.0392, 0.2655, 0.5307], ["Ba", 0.6314, 0.5675, 0.4723], ["Ba", 0.4979, 0.1787, 0.895], ["O", 0.6336, 0.6806, 0.6484], ["O", 0.8292, 0.4923, 0.6064], ["Ba", 0.5339, 0.2879, 0.4233], ["O", 0.04, 0.7342, 0.9572], ["Ba", 0.7743, 0.2168, 0.4772], ["Ba", 0.8169, 0.0094, 0.5731], ["Ba", 0.5722, 0.9982, 0.4614], ["Ba", 0.9424, 0.8794, 0.9228], ["O", 0.9537, 0.1199, 0.8846], ["Ba", 0.2407, 0.9609, 0.8377], ["O", 0.1972, 0.2322, 0.4043], ["O", 0.8277, 0.28, 0.7984], ["O", 0.6224, 0.6265, 0.9782], ["O", 0.793, 0.8524, 0.8788], ["O", 0.1262, 0.5693, 0.4663], ["O", 0.6623, 0.5057, 0.8015], ["Ba", 0.4799, 0.9915, 0.9584], ["Ba", 0.7541, 0.0672, 0.8906], ["Ba", 0.3552, 0.8244, 0.4863], ["O", 0.1465, 0.6037, 0.3813], ["O", 0.9968, 0.3207, 0.9567], ["O", 0.4523, 0.7834, 0.9583], ["O", 0.2655, 0.7908, 0.4072], ["O", 0.2961, 0.5836, 0.64], ["Ba", 0.3424, 0.9732, 0.6753], ["O", 0.5671, 0.2349, 0.7571], ["Ba", 0.9901, 0.5279, 0.9656], ["O", 0.3727, 0.3751, 0.3837], ["O", 0.5267, 0.2085, 0.9579], ["Ba", 0.6341, 0.4829, 0.628], ["Ba", 0.5713, 0.1666, 0.5384], ["O", 0.9761, 0.5699, 0.7301], ["Ba", 0.2057, 0.5622, 0.5197], ["O", 0.8585, 0.4672, 0.8551], ["O", 0.3206, 0.0442, 0.7352], ["O", 0.1118, 0.0827, 0.5385], ["Ba", 0.0714, 0.6798, 0.7738], ["Ba", 0.2525, 0.0071, 0.4124], ["Ba", 0.2435, 0.7574, 0.9389], ["O", 0.9883, 0.4451, 0.4029], ["O", 0.7804, 0.4873, 0.5073], ["O", 0.508, 0.3703, 0.6647], ["O", 0.9268, 0.0258, 0.7951], ["O", 0.9859, 0.812, 0.482], ["O", 0.9847, 0.2493, 0.47], ["O", 0.9277, 0.6919, 0.8142], ["Ba", 0.4258, 0.9301, 0.5685], ["Ba", 0.6511, 0.8951, 0.6431], ["O", 0.2219, 0.9751, 0.4706], ["Ba", 0.5914, 0.4771, 0.9309], ["O", 0.4217, 0.9422, 0.8099], ["O", 0.1336, 0.1397, 0.9751], ["Ba", 0.9979, 0.0182, 0.4701], ["O", 0.7815, 0.4565, 0.9608], ["Ba", 0.9136, 0.3305, 0.9008], ["O", 0.216, 0.9133, 0.6221], ["Ba", 0.2936, 0.1341, 0.5054], ["Ba", 0.0749, 0.7346, 0.4323], ["O", 0.6912, 0.2847, 0.9037], ["O", 0.5641, 0.3429, 0.5779], ["O", 0.0299, 0.831, 0.7146], ["O", 0.7778, 0.0192, 0.4646], ["O", 0.3292, 0.1696, 0.6485], ["O", 0.1189, 0.8801, 0.8876], ["Ba", 0.0351, 0.9072, 0.6562], ["O", 0.8889, 0.8403, 0.384], ["Ba", 0.953, 0.8791, 0.8374], ["O", 0.5534, 0.209, 0.478], ["O", 0.7232, 0.0321, 0.9532], ["O", 0.8568, 0.8554, 0.9793], ["Ba", 0.2134, 0.3424, 0.9354], ["O", 0.2874, 0.4856, 0.7152], ["O", 0.0279, 0.6973, 0.6437], ["O", 0.1899, 0.1489, 0.8128], ["Ba", 0.8697, 0.474, 0.7832], ["Ba", 0.2948, 0.3761, 0.6599], ["Ba", 0.9414, 0.4649, 0.4649], ["Ba", 0.1507, 0.0752, 0.9133], ["O", 0.8028, 0.1944, 0.5395], ["O", 0.6814, 0.714, 0.3911], ["Ba", 0.213, 0.7201, 0.6026], ["Ba", 0.5751, 0.9148, 0.8457], ["Ba", 0.1782, 0.6509, 0.6921], ["Ba", 0.3523, 0.857, 0.7581], ["Ba", 0.0426, 0.5591, 0.8538], ["O", 0.3608, 0.3571, 0.7923], ["O", 0.809, 0.6121, 0.4473], ["O", 0.1987, 0.5456, 0.9595], ["O", 0.7606, 0.304, 0.4099], ["Ba", 0.8601, 0.7146, 0.6063], ["O", 0.0936, 0.4766, 0.8024], ["Ba", 0.5145, 0.1777, 0.6212], ["O", 0.3766, 0.1449, 0.5692], ["O", 0.0535, 0.5949, 0.5576], ["Ba", 0.4878, 0.7407, 0.4074]]}, "structure_after_r2scan": {"lattice_angstrom": [[12.219, 0.0, 0.0], [0.0, 12.219, 0.0], [0.0, 0.0, 42.143]], "sites_fractional": [["In", 0.9768, 0.9608, 0.3665], ["In", 0.2711, 0.2664, 0.3606], ["In", 0.025, 0.5044, 0.3592], ["In", 0.2261, 0.7298, 0.3644], ["In", 0.5219, 0.0129, 0.3651], ["In", 0.7305, 0.2327, 0.3664], ["In", 0.49, 0.4834, 0.3673], ["In", 0.7593, 0.7634, 0.3517], ["As", 0.1335, 0.3709, 0.3231], ["As", 0.3783, 0.119, 0.3278], ["As", 0.1243, 0.8728, 0.3275], ["As", 0.3799, 0.6261, 0.3301], ["As", 0.6256, 0.3744, 0.3283], ["As", 0.878, 0.122, 0.3314], ["As", 0.6223, 0.8883, 0.3228], ["As", 0.8816, 0.6151, 0.3241], ["In", 0.9976, 0.2465, 0.2907], ["In", 0.2497, 0.9997, 0.2907], ["In", 0.0024, 0.7507, 0.2896], ["In", 0.2564, 0.5055, 0.2901], ["In", 0.4998, 0.2493, 0.291], ["In", 0.7566, 0.0088, 0.2897], ["In", 0.4989, 0.7496, 0.2905], ["In", 0.747, 0.4957, 0.2896], ["As", 0.125, 0.125, 0.2537], ["As", 0.375, 0.375, 0.2537], ["As", 0.125, 0.625, 0.2537], ["As", 0.375, 0.875, 0.2537], ["As", 0.625, 0.125, 0.2537], ["As", 0.875, 0.375, 0.2537], ["As", 0.625, 0.625, 0.2537], ["As", 0.875, 0.875, 0.2537], ["In", 0.0, 0.0, 0.2175], ["In", 0.25, 0.25, 0.2175], ["In", 0.0, 0.5, 0.2175], ["In", 0.25, 0.75, 0.2175], ["In", 0.5, 0.0, 0.2175], ["In", 0.75, 0.25, 0.2175], ["In", 0.5, 0.5, 0.2175], ["In", 0.75, 0.75, 0.2175], ["As", 0.125, 0.375, 0.1812], ["As", 0.375, 0.125, 0.1812], ["As", 0.125, 0.875, 0.1812], ["As", 0.375, 0.625, 0.1812], ["As", 0.625, 0.375, 0.1812], ["As", 0.875, 0.125, 0.1812], ["As", 0.625, 0.875, 0.1812], ["As", 0.875, 0.625, 0.1812], ["In", 0.0, 0.25, 0.145], ["In", 0.25, 0.0, 0.145], ["In", 0.0, 0.75, 0.145], ["In", 0.25, 0.5, 0.145], ["In", 0.5, 0.25, 0.145], ["In", 0.75, 0.0, 0.145], ["In", 0.5, 0.75, 0.145], ["In", 0.75, 0.5, 0.145], ["As", 0.125, 0.125, 0.1087], ["As", 0.375, 0.375, 0.1087], ["As", 0.125, 0.625, 0.1087], ["As", 0.375, 0.875, 0.1087], ["As", 0.625, 0.125, 0.1087], ["As", 0.875, 0.375, 0.1087], ["As", 0.625, 0.625, 0.1087], ["As", 0.875, 0.875, 0.1087], ["In", 0.9958, 0.0037, 0.0723], ["In", 0.2471, 0.2522, 0.0721], ["In", 0.0006, 0.4988, 0.0719], ["In", 0.2444, 0.7568, 0.0729], ["In", 0.4995, 0.0009, 0.0715], ["In", 0.748, 0.2517, 0.0712], ["In", 0.5028, 0.4968, 0.0731], ["In", 0.7484, 0.7521, 0.0716], ["As", 0.1274, 0.3791, 0.0351], ["As", 0.3684, 0.1245, 0.0352], ["As", 0.1212, 0.8813, 0.0354], ["As", 0.3754, 0.629, 0.0402], ["As", 0.6206, 0.3751, 0.034], ["As", 0.8727, 0.1253, 0.0338], ["As", 0.6198, 0.873, 0.0344], ["As", 0.8773, 0.6271, 0.0353], ["In", 0.0163, 0.2382, 0.9988], ["In", 0.2195, 0.0256, 0.9982], ["In", 0.9826, 0.7727, 0.9995], ["In", 0.2702, 0.5038, 0.0018], ["In", 0.4611, 0.2753, 0.9991], ["In", 0.7638, 0.9777, 0.9982], ["In", 0.5052, 0.7241, 0.0003], ["In", 0.7306, 0.5269, 0.0], ["Ba", 0.636, 0.7712, 0.9256], ["Ba", 0.3402, 0.3582, 0.5734], ["O", 0.5521, 0.5002, 0.4134], ["Ba", 0.503, 0.1881, 0.7008], ["O", 0.561, 0.7644, 0.4596], ["O", 0.6335, 0.1007, 0.8403], ["Ba", 0.8941, 0.6412, 0.6937], ["Ba", 0.7601, 0.828, 0.4328], ["Ba", 0.7489, 0.3836, 0.5556], ["Ba", 0.7051, 0.1025, 0.7823], ["O", 0.3496, 0.7594, 0.7032], ["Ba", 0.2182, 0.3179, 0.8407], ["O", 0.1767, 0.3279, 0.6105], ["Ba", 0.6694, 0.3225, 0.8395], ["O", 0.2786, 0.762, 0.5457], ["O", 0.8505, 0.8956, 0.6291], ["O", 0.1456, 0.8341, 0.7915], ["Ba", 0.4869, 0.4132, 0.7646], ["Ba", 0.4654, 0.6111, 0.682], ["Ba", 0.1659, 0.3839, 0.7544], ["Ba", 0.0303, 0.4738, 0.6108], ["O", 0.2847, 0.2246, 0.8936], ["O", 0.5954, 0.6138, 0.8935], ["O", 0.6033, 0.9923, 0.5889], ["Ba", 0.7307, 0.2456, 0.9636], ["Ba", 0.9843, 0.2194, 0.4098], ["O", 0.0705, 0.4362, 0.8996], ["O", 0.2213, 0.3533, 0.5261], ["O", 0.4646, 0.9496, 0.4062], ["Ba", 0.1984, 0.1204, 0.6067], ["O", 0.0303, 0.0058, 0.4102], ["Ba", 0.0907, 0.8703, 0.5513], ["Ba", 0.2018, 0.442, 0.422], ["Ba", 0.0637, 0.9615, 0.7521], ["Ba", 0.9692, 0.1586, 0.8252], ["Ba", 0.3626, 0.1233, 0.7828], ["O", 0.3762, 0.3993, 0.9782], ["O", 0.4276, 0.9789, 0.5148], ["O", 0.5234, 0.9734, 0.9019], ["Ba", 0.7653, 0.519, 0.3967], ["O", 0.2666, 0.9626, 0.956], ["O", 0.6084, 0.1379, 0.3845], ["O", 0.5368, 0.0165, 0.6717], ["Ba", 0.7116, 0.6168, 0.8436], ["Ba", 0.9106, 0.679, 0.5146], ["O", 0.8812, 0.8177, 0.5556], ["Ba", 0.0292, 0.255, 0.5303], ["Ba", 0.6363, 0.579, 0.4723], ["Ba", 0.4852, 0.1786, 0.8965], ["O", 0.6507, 0.6624, 0.651], ["O", 0.8263, 0.472, 0.6056], ["Ba", 0.5331, 0.2813, 0.4248], ["O", 0.0329, 0.7306, 0.955], ["Ba", 0.7699, 0.1865, 0.4776], ["Ba", 0.8046, 0.9976, 0.5724], ["Ba", 0.5492, 0.9816, 0.4655], ["Ba", 0.94, 0.8737, 0.9201], ["O", 0.9469, 0.1062, 0.8856], ["Ba", 0.2207, 0.9374, 0.8385], ["O", 0.1918, 0.2299, 0.4017], ["O", 0.8113, 0.2595, 0.7989], ["O", 0.6184, 0.6265, 0.9781], ["O", 0.7784, 0.8422, 0.8781], ["O", 0.107, 0.5512, 0.4658], ["O", 0.6432, 0.4841, 0.8004], ["Ba", 0.4811, 0.9923, 0.9606], ["Ba", 0.7412, 0.0569, 0.893], ["Ba", 0.2983, 0.8316, 0.4868], ["O", 0.1373, 0.6012, 0.3822], ["O", 0.9628, 0.3044, 0.9579], ["O", 0.4484, 0.7839, 0.9588], ["O", 0.2537, 0.7855, 0.4097], ["O", 0.3124, 0.5724, 0.6435], ["Ba", 0.3333, 0.9578, 0.6784], ["O", 0.5417, 0.2132, 0.7586], ["Ba", 0.9888, 0.5233, 0.9528], ["O", 0.374, 0.375, 0.3841], ["O", 0.5185, 0.2117, 0.9578], ["Ba", 0.6325, 0.4659, 0.6285], ["Ba", 0.5633, 0.1581, 0.5401], ["O", 0.0053, 0.5237, 0.7272], ["Ba", 0.1919, 0.5652, 0.5204], ["O", 0.8413, 0.4528, 0.8521], ["O", 0.2761, 0.0046, 0.7371], ["O", 0.1038, 0.0721, 0.5346], ["Ba", 0.0472, 0.6614, 0.7722], ["Ba", 0.2482, 0.0091, 0.4081], ["Ba", 0.2393, 0.7597, 0.9389], ["O", 0.9831, 0.4371, 0.402], ["O", 0.7845, 0.4989, 0.5073], ["O", 0.5131, 0.3518, 0.6645], ["O", 0.9044, 0.003, 0.7923], ["O", 0.0692, 0.8054, 0.4903], ["O", 0.9786, 0.2357, 0.4706], ["O", 0.8967, 0.6737, 0.8118], ["Ba", 0.4125, 0.9202, 0.5691], ["Ba", 0.6496, 0.8782, 0.6434], ["O", 0.23, 0.0078, 0.4653], ["Ba", 0.5764, 0.4691, 0.9317], ["O", 0.404, 0.9308, 0.8105], ["O", 0.137, 0.1506, 0.9761], ["Ba", 0.02, 0.0059, 0.4748], ["O", 0.7721, 0.4608, 0.9573], ["Ba", 0.8987, 0.3179, 0.8989], ["O", 0.1952, 0.8995, 0.6204], ["Ba", 0.2923, 0.1424, 0.507], ["Ba", 0.0533, 0.7195, 0.4334], ["O", 0.6796, 0.2794, 0.9036], ["O", 0.5591, 0.3334, 0.5786], ["O", 0.018, 0.7902, 0.7159], ["O", 0.7655, 0.9918, 0.4687], ["O", 0.3281, 0.1563, 0.6529], ["O", 0.1231, 0.8738, 0.8915], ["Ba", 0.0254, 0.8784, 0.657], ["O", 0.8773, 0.8357, 0.38], ["Ba", 0.925, 0.859, 0.8332], ["O", 0.5481, 0.1994, 0.479], ["O", 0.7081, 0.0337, 0.9556], ["O", 0.8646, 0.8657, 0.9785], ["Ba", 0.2082, 0.3437, 0.9379], ["O", 0.3034, 0.4766, 0.7199], ["O", 0.0227, 0.6695, 0.645], ["O", 0.1741, 0.1302, 0.8179], ["Ba", 0.8541, 0.4505, 0.7861], ["Ba", 0.3006, 0.3662, 0.6626], ["Ba", 0.9275, 0.4481, 0.4644], ["Ba", 0.1471, 0.0748, 0.9132], ["O", 0.7956, 0.1888, 0.5389], ["O", 0.6634, 0.6984, 0.3861], ["Ba", 0.2181, 0.6975, 0.6049], ["Ba", 0.5579, 0.9112, 0.8472], ["Ba", 0.1854, 0.6337, 0.6937], ["Ba", 0.3365, 0.8271, 0.7611], ["Ba", 0.0197, 0.5569, 0.8536], ["O", 0.3289, 0.3351, 0.792], ["O", 0.825, 0.634, 0.4469], ["O", 0.1976, 0.5505, 0.9612], ["O", 0.7595, 0.3023, 0.4104], ["Ba", 0.8539, 0.6957, 0.6038], ["O", 0.0781, 0.4594, 0.8049], ["Ba", 0.5097, 0.1626, 0.6217], ["O", 0.3697, 0.1433, 0.5726], ["O", 0.0542, 0.603, 0.5628], ["Ba", 0.4736, 0.7373, 0.4078]]}, "definitions": "The barrier for holes is the channel's valence edge less the insulator's, and that for electrons is the insulator's conduction edge less the channel's. By our own rule, the glass's valence edge passes over one filled level for every 20 anions, which in oxides usually puts it 0.2 to 0.7 eV under the highest, and with nitrogen can put it further. Its conduction edge passes over up to as many empty levels that are spread over fewer than ten atoms.", "run_times": ["r²SCAN and HSE06 on the channel's crystal in our DFT code (8 atoms): 52 s on 16 vCPUs (AMD EPYC).", "melt, quench and vibrations of the glass with PET-MAD, 6 runs (88 atoms): 935 to 1,506 s each on 4 vCPUs (AMD EPYC).", "r²SCAN relaxation of the glass in our DFT code, 6 runs (88 atoms): 201 to 2,735 s each on 16 vCPUs (AMD EPYC, Intel Xeon).", "levels of the glass in our DFT code, once with HSE06 and twice with dielectric-dependent PBE0, 6 runs (88 atoms): 299 to 526 s each on 16 vCPUs (AMD EPYC, Intel Xeon).", "melt and quench of the insulator on the channel with PET-MAD, 10 runs (232 atoms): 557 to 1,295 s each on 16 vCPUs (AMD EPYC, Intel Xeon).", "r²SCAN relaxation of the stack in our DFT code, 10 runs (232 atoms): 447 to 1,431 s each on 16 vCPUs (AMD EPYC, Intel Xeon)."]}